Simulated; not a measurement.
{"formula": "TbRuGa3", "space_group": "Pm-3m", "property": "optical response and colour of a metal", "method": {"name": "r²SCAN", "program": "our DFT code", "known_error": "In our tests on 21 metals, its reflectance near 633 nm missed the measured one by 4 percentage points in the median, but by 19 to 28 in copper, TiN and AuAl₂, and in an earlier test by 38 in VN."}, "notes": ["The spectrum is that of independent particles, without local fields or spin–orbit coupling. The free electrons' damping isn't calculated, but taken as 0.1 eV. The transitions between bands are smeared by 0.1 eV, and their lifetimes, which would smooth peaks and dips, are left out.", "A reflectance is a flat surface's at normal incidence, and the colour is that of its mirror reflection in daylight. They and ε are means over polarisations. The film is free-standing and has that mean ε, and the sunlight is AM1.5G. The sphere is far smaller than the wavelength, and a value for a range is a mean over photon energy.", "The 4f electrons of Tb are held in the core, so every transition from or to them is missing.", "The lowest plasmon is taken as the first energy at which ε₁ rises through zero with an ε₂ under 2, or under 5 if that zero is sharp. The strongest peak of energy loss can lie far higher. Over 8 eV ε₁ often grazes zero, so the plasmon can be many eV wide, and another zero could have counted. Its energy hasn't been tested against measurement.", "The remaining notes are on the crystal's structure and ground state.", "Tb is calculated as trivalent, with its 4f electrons held in the core, so their moment and levels are left out. Its PAW file is pslibrary's, regenerated with an added f projector that was set by agreement with VASP."], "structure": {"cell": {"a": 6.39}, "sites": [["Tb", "3c", 0, 0.5, 0.5], ["Ru", "3d", 0.5, 0, 0], ["Ga", "1b", 0.5, 0.5, 0.5], ["Ga", "8g", 0.2093, 0.2093, 0.2093]], "relaxed_in": "r²SCAN", "starting_structure": "a calculated one from the Materials Project"}, "values": {"unscreened_plasma_energy_of_free_electrons_eV": 3.45, "lowest_plasmon_eV": 16.02, "interband_onset_eV": null, "reflectance_percent": {"450 nm": 50, "550 nm": 54, "633 nm": 53, "650 nm": 55}, "permittivity_at_633_nm": {"ε1": 3.1, "ε2": 22}, "interband_ε2": {"0.5 eV": 43, "0.75 eV": 25, "1 eV": 17, "1.25 eV": 18, "1.5 eV": 25, "2 eV": 22, "3 eV": 15, "5 eV": 10}, "colour_CIELAB": {"L*": 78, "a*": -2, "b*": 3, "C*": 4}, "sunlight_absorbed_by_an_opaque_piece_percent": 46, "daylight_through_a_10_nm_film_percent": 20, "absorption_of_a_small_sphere_in_water_um2_per_um3": {"400 to 700 nm": 13, "700 to 1350 nm": 4.4}, "mean_interband_ε2_from_800_to_2500_nm": 23}, "ground_state": {"method": "r²SCAN", "program": "our DFT code", "energy_above_hull_meV_per_atom": 10, "magnetic_order_without_4f_moments": "none"}, "notes_on_the_results": {"notes": ["The mean ε₁ first rises through zero at 0.92 eV, but with an ε₂ of 19 that is too damped to count as a plasmon. The lowest zero that is sharp, or has little loss, is the plasmon at 16.02 eV.", "Up to 8 eV, the mean ε₂ of the transitions between bands has a local peak of 30 at 1.7 eV. It is already over 1 at 0.3 eV, the lowest energy that is looked at, so no onset is given. A clear window, in which it stays under 1 just above the plasmon, is looked for only where the plasmon lies under 5 eV.", "The absorption of a small sphere of it in water has no strong, clear peak between 0.5 and 5 eV, but rises to 51 μm² per μm³ by 5 eV. The sphere's plasmon needs ε₁ near −3.5 and a small ε₂."]}, "run_times": {"this_property": ["Our DFT code, r²SCAN single point with independent-particle optics (15 atoms, 256 k-points, 107 empty bands): 14 min on 4 vCPUs (AMD EPYC)."]}}